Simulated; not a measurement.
{"formula": "LaFeCo2", "space_group": "R-3m", "property": "orbital make-up of the electronic states", "method": {"name": "r²SCAN, with Löwdin's projections of the states", "program": "our DFT code", "known_error": "In our tests on 61 crystals, our DFT code and VASP agreed within 0.05 eV on a centre and 1 point on a share nine times in ten, but another choice of orbitals often changes a share by 10 to 60% of itself, and typically moves a centre by 0.1 eV, or by 0.3 for an early metal's d and 0.7 for a metal's p."}, "notes": ["Our DFT code projects the states on free atoms' orbitals, made orthogonal by Löwdin's method, and our own script averages over energy, so counts and shares are approximate.", "A shell's centre is the mean energy of the middle 80% of its filled states, over all its element's atoms, and its marks are the means around their 10% and 90% points. Its count includes its share of the bonds, so a formally empty shell has one too.", "Energies are from the Fermi level, and states are counted down to −12 eV, or −17 for La 5d. A shell may have gaps between its marks, so its centre is a mean and needn't be a level. Weight in a distant band can pull a mark far out, and the centre too.", "Densities of states are of both spins, and are converged to about 5%, except beside narrow peaks and in dips. Those at the Fermi level are averaged over about 0.1 eV, so beside a steep edge they take in its tail.", "The rest of the states lies in shells that aren't named, such as most elements' outer s, or in no orbital, as between the atoms. Most metals' empty p shells aren't projected on, so their neighbours' counts and shares take in part of that weight.", "The d shell of La is wide enough to take in part of the neighbours' states, so its weight in the filled states and at the Fermi level can be too high.", "The f shell of La is empty in the free atom, so its count is mixed in from other states, and its weight in the filled states and at the Fermi level depends much on the projection.", "The remaining notes are on the crystal's structure and ground state.", "r²SCAN puts the magnetic metals Cr, Fe and Co too low in energy beside many of their compounds, so one that has been made can seem unstable, most of all where that element is among its competing phases.", "r²SCAN can give a metal moments that are too large, or that the real one lacks, and can choose the wrong order."], "structure": {"cell": {"a": 4.107, "c": 15.109}, "sites": [["La", "3a", 0, 0, 0], ["Fe", "3b", 0, 0, 0.5], ["Co", "6c", 0, 0, 0.1862]], "relaxed_in": "r²SCAN", "starting_structure": "a calculated one from the Alexandria database"}, "values": {"filled_shells": {"La 5d": {"electrons_per_atom": 2.3, "centre_eV": -2.01, "lower_mark_eV": -4.5, "upper_mark_eV": -0.3}, "La 4f": {"electrons_per_atom": 0.2, "centre_eV": -1.5, "lower_mark_eV": -3.4, "upper_mark_eV": -0.3}, "Fe 3d": {"electrons_per_atom": 6.7, "centre_eV": -2.26, "lower_mark_eV": -4.1, "upper_mark_eV": -0.5}, "Co 3d": {"electrons_per_atom": 7.8, "centre_eV": -2.28, "lower_mark_eV": -4.0, "upper_mark_eV": -0.9}}, "states_at_the_fermi_level_per_eV_per_atom": 0.6, "mean_states_per_eV_per_atom_in_ranges_from_the_fermi_level": {"−1.5 to 0 eV": 1.3, "−0.3 to 0 eV": 0.99, "0 to 0.3 eV": 0.46, "0 to 1.5 eV": 0.83}, "shares_at_the_fermi_level_percent": {"Co 3d": 40, "La 5d": 24, "Fe 3d": 15, "La 4f": 2, "the rest": 19}, "states_at_the_fermi_level_per_eV_per_atom_of_its_element": {"La 5d": 0.56, "La 4f": 0.047, "Fe 3d": 0.37, "Co 3d": 0.48}}, "ground_state": {"method": "r²SCAN", "program": "our DFT code", "energy_above_hull_meV_per_atom": 171, "magnetic_order": "antiferromagnetic"}, "notes_on_the_results": {"notes": ["Within 1.5 eV of the Fermi level the density of states, per eV and atom and averaged over about 0.1 eV, is highest (2.08) at −1.45 eV. Within 1.5 eV of the Fermi level it is lowest (0.44) at +0.15 eV."]}, "run_times": {"this_property": ["Our DFT code, r²SCAN single point with density of states (8 atoms, 10×10×10 k-mesh, 19×19×19 k-mesh for the density of states, spin-polarised): 49 s on 16 vCPUs (AMD EPYC)."]}}